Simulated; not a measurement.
{"formula": "Y3Au4Zn7", "space_group": "C2/m", "property": "Mössbauer parameters", "of": {"nucleus": "197Au"}, "method": {"name": "r²SCAN", "program": "dft", "known_error": "Those of linear gold(I) were 11 to 38% too small, and those of square-planar gold(III) up to 1.9 mm/s off, most of all where the measured one is near zero."}, "notes": ["Spin–orbit coupling is left out, which can move the gradients at and beside Au. In our tests it moved some heavy elements' by next to nothing, and Bi's in Bi₂Se₃ by over half.", "The line was fitted to shifts from −1.47 to +2.45 mm/s, so one outside that range may be further off."], "values": {"sites": {"Au1": {"isomer_shift_mm_per_s": null, "quadrupole_splitting_mm_per_s": 2.8, "Vzz_1e21_V_per_m2": 25.3, "asymmetry": 0.5, "Vzz_axis": "at 78° to its shortest bond (to Zn)"}, "Au2": {"isomer_shift_mm_per_s": null, "quadrupole_splitting_mm_per_s": 2.3, "Vzz_1e21_V_per_m2": 19.9, "asymmetry": 0.74, "Vzz_axis": "towards a neighbouring Zn"}}}, "structure": {"cell": {"a": 15.698, "b": 4.431, "c": 8.958, "beta": 124.04}, "sites": [["Y", "2a", 0, 0, 0], ["Y", "4i", 0.2941, 0, 0.2913], ["Au", "4i", 0.1278, 0, 0.8458], ["Au", "4i", 0.3437, 0, 0.7071], ["Zn", "2c", 0, 0, 0.5], ["Zn", "4i", 0.138, 0, 0.4265], ["Zn", "4i", 0.3351, 0, 0.9842], ["Zn", "4i", 0.4994, 0, 0.6756]], "relaxed_in": "r²SCAN", "starting_structure": "a calculated one from the Alexandria database"}, "ground_state": {"method": "r²SCAN", "program": "dft", "energy_above_hull_meV_per_atom": 0, "magnetic_order": "none"}, "notes_on_the_results": {"notes": ["The parameters are for atoms at rest. Velocities are for the γ ray of 77.3 keV. The splitting has the sign of eQVzz, for the ground level's tabulated quadrupole moment Q of +547 mb (Stone, IAEA, INDC(NDS)-0833, 2021). A site's number counts its element's sites in the structure's order.", "At Au1 the isomer shift comes out as +4.84 mm/s.", "At Au2 the isomer shift comes out as +4.61 mm/s.", "By Löwdin's projections in the DFT code, Au1's d orbitals hold 9.69 electrons, and dxy + dx²−y² − (dxz + dyz)/2 − dz² is +0.01, with z along the axis of Vzz; Au2's d orbitals hold 9.68 electrons, and dxy + dx²−y² − (dxz + dyz)/2 − dz² is −0.02, with z along the axis of Vzz. These counts move charge from anions to cations, so they compare only between sites with like neighbours, and to about 0.03 electron. A positive imbalance makes Vzz more positive, but uneven p orbitals, which aren't counted, often outweigh it.", "The isomer shift is against a source in Pt, from the density at the nucleus by a straight line that is fitted to the measured shifts of 12 sites. It misses those by nearly a fifth of their range, so the shift isn't given as a value."]}, "run_times": {"this_property": ["r²SCAN single point with electric field gradients (14 atoms, 756 k-points): 35 s on 16 vCPUs (Intel Xeon).", "r²SCAN single point with electric field gradients on a coarser k-mesh as a check (14 atoms, 400 k-points): 2.4 min on 4 vCPUs (Intel Xeon).", "r²SCAN single point (14 atoms, 400 k-points): 28 s on 16 vCPUs (AMD EPYC).", "Together these used 26 vCPU-minutes."]}}